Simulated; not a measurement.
{"formula": "CuGa6Sb7Te8Cl24", "space_group": "P-1", "property": "Bader charges", "method": {"name": "r²SCAN+rVV10, with Bader's analysis of the density", "program": "our DFT code", "known_error": "In our tests on over 100 crystals, our DFT code's and VASP's mean charges of an element differed by 0.01 e in the median, and by about 0.3 e at most, in perchlorates, where our DFT code's match a calculation with all the electrons."}, "notes": ["Sites are numbered by element in the order of the structure's list, and are given only where an element's atoms differ by 0.05 e or more.", "A Bader charge is not an oxidation state: in a salt it's usually smaller, and in an alloy it also counts how the atoms share the space.", "Our own script averages the atoms' charges, and gives any maximum of the density on a bond between two like atoms of a non-metal or metalloid to those atoms.", "The values leave out spin–orbit coupling.", "The remaining notes are on the crystal's structure and ground state.", "r²SCAN+rVV10 puts Cu's and Ag's filled d levels too high, so such a compound's gap is typically 1 to 2 eV too narrow, and can close.", "With spin–orbit coupling a gap in r²SCAN+rVV10 is usually too narrow, so it needn't be nearer the real one than the gap without."], "caution": "The crystal's structure or ground state is in some doubt; see the notes after the results.", "structure": {"cell": {"a": 11.68, "b": 11.967, "c": 12.315, "alpha": 112.16, "beta": 111.46, "gamma": 100.39}, "sites": [["Cu", "1a", 0, 0, 0], ["Ga", "2i", 0.0235, 0.7119, 0.798], ["Ga", "2i", 0.0807, 0.7833, 0.3932], ["Ga", "2i", 0.3762, 0.1659, 0.2416], ["Sb", "1e", 0.5, 0.5, 0], ["Sb", "2i", 0.2914, 0.1942, 0.6329], ["Sb", "2i", 0.352, 0.7761, 0.0945], ["Sb", "2i", 0.3564, 0.5377, 0.2573], ["Te", "2i", 0.2387, 0.5013, 0.9903], ["Te", "2i", 0.3922, 0.209, 0.8902], ["Te", "2i", 0.3925, 0.4688, 0.7223], ["Te", "2i", 0.4639, 0.8162, 0.3667], ["Cl", "2i", 0.0224, 0.1058, 0.6825], ["Cl", "2i", 0.0301, 0.7047, 0.9746], ["Cl", "2i", 0.0402, 0.325, 0.5562], ["Cl", "2i", 0.0515, 0.9184, 0.8433], ["Cl", "2i", 0.1197, 0.6537, 0.2412], ["Cl", "2i", 0.1593, 0.4199, 0.3799], ["Cl", "2i", 0.2019, 0.6889, 0.7877], ["Cl", "2i", 0.2432, 0.2273, 0.1161], ["Cl", "2i", 0.2748, 0.9104, 0.5696], ["Cl", "2i", 0.2656, 0.0333, 0.2814], ["Cl", "2i", 0.4836, 0.6554, 0.5734], ["Cl", "2i", 0.4754, 0.0737, 0.1365]], "relaxed_in": "r²SCAN+rVV10", "starting_structure": "a calculated one from the Materials Project"}, "values": {"mean_charges_e": {"Cu": 0.65, "Ga": 1.64, "Sb": 0.79, "Te": -0.2, "Cl": -0.6}, "charges_of_unlike_sites_e": {"Sb1": 0.67, "Sb2": 0.79, "Sb3": 0.82, "Sb4": 0.83, "Cl1": -0.61, "Cl2": -0.61, "Cl3": -0.6, "Cl4": -0.56, "Cl5": -0.62, "Cl6": -0.58, "Cl7": -0.59, "Cl8": -0.62, "Cl9": -0.61, "Cl10": -0.61, "Cl11": -0.62, "Cl12": -0.6}, "mean_basin_volumes_Å3": {"Cu": 16.6, "Ga": 10.9, "Sb": 27.1, "Te": 38.3, "Cl": 32.3}}, "ground_state": {"method": "r²SCAN+rVV10", "program": "our DFT code", "energy_above_hull_meV_per_atom": 0, "magnetic_order": "none"}, "notes_on_the_results": {"notes": ["The remaining notes are on the crystal's structure and ground state.", "The ground state's band edges weren't searched for again with spin–orbit coupling, so its gap with that may be too wide."]}, "run_times": {"this_property": ["Our DFT code, r²SCAN+rVV10 single point with Bader charges (46 atoms, 36 k-points): 1.9 min on 16 vCPUs (Intel Xeon)."]}}